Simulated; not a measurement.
{"property": "hyperfine couplings of a paramagnetic defect, as ESR and ENDOR would see them", "host": "rutile TiO₂", "formula": "TiO2", "defect": "Co on a site of Ti", "symbol": "Co_Ti", "charge": 2, "spin_S": "3/2", "method": "Every coupling is calculated by DFT, and not measured, in the plane-wave PAW program VASP 6.6.1 (a patched build), with the tensors as in Szász, Hornos, Marsman and Gali (Phys. Rev. B 88, 075202). Each is under its method's name: the screened hybrid HSE06; DD-PBE0, an unscreened hybrid with a share of 1/ε∞ = 0.143 of exact exchange (with ε∞ from r²SCAN in our DFT code); the meta-GGA r²SCAN; or the GGA PBEsol. With less exact exchange a trapped carrier tends to spread further. The cell has 144 sites, on r²SCAN's lattice from our DFT code, with the Γ point alone, a cutoff of 400 eV and the PAW files Co_pv, O and Ti_sv. The starting structure and the spin came from an earlier search over sites, shapes and spins, in r²SCAN and HSE06 in our DFT code. HSE06 relaxed it at that spin, aiming at forces under 0.05 eV/Å. Each method was then made self-consistent at that one structure and spin, from HSE06's orbitals. The contact term includes VASP's perturbative term for the core's polarisation at Co, O and Ti, which VASP finds with a GGA's potential in every method. No zero-field splitting is given, since this method can't give one for spins on heavier atoms or on separate anions. The calculation is scalar-relativistic, with no spin–orbit coupling, and so has no g shift and no orbital term. It has no vibrations either. Nuclear spins, moments and abundances are from EasySpin's table, after Stone (IAEA INDC(NDS)-0658 and 0650).", "lab_check": "For transition-metal guests' own nuclei, the method missed its check against 28 measured couplings: HSE06's median error in a coupling's size was 39%, with 8 within 30%. DD-PBE0's was 39%, r²SCAN's 51% and PBEsol's 48%. Even the 16 d³ and d⁵ ions of V to Fe, which have little orbital moment, were all too small in size in HSE06, by 30 to 57%. The 5 d⁷ and d⁸ ions of Co, Ni and Cu, whose orbital term is left out, were all too large, by 15 to 216%. For nuclei other than transition-metal guests' own, the method passed its check against 73 measured couplings of 45 centres: HSE06's median error in a coupling's size was 7%, with 65 within 30%. DD-PBE0's was 7%, r²SCAN's 10% and PBEsol's 19%. HSE06's median error in 16 measured quadrupole couplings' sizes was 8%, and 58 of 71 centres had the point group of their source's model. Signs weren't checked, and many of the measured values were read from abstracts or from others' tables. Another 8 measured centres have no finished calculation.", "known_error": "In tests in HSE06 on a few centres, the largest coupling of the atom with the most spin changed by up to 7% in a cell twice as large (5 centres, in SiC, AlN, Si₃N₄ and HfO₂), by up to 3% with a higher cutoff and finer grids (9 centres), and by under 1% when relaxed further (10). In the first two of those tests, weaker couplings changed by up to 11% and 6%. All of those were at the Γ point. For five more centres in smaller cells of InGaZnO₄, In₂O₃ and ZnO, three of them at a mean-value point, the higher cutoff and finer grids changed none by over 4%. In narrower gaps the spin reaches further, and the errors are larger: for Se⁺ in Si, in PBEsol, 512 sites on a mesh changed the nearest Si's coupling by about 20%, and a weaker one by over a factor of two. Each PAW file was tested on a few small radicals or free ions, against all-electron X2C in PySCF in the same functional, with the coupling's operator by our own code. Each isotope below has VASP's error in a for the worst test with s-like spin, and for the worst with pure p or d spin, whose a comes from polarisation alone, where there was such a test. Those errors are percentages of the all-electron HSE06 value, and a positive one lies on the side away from zero. With p or d spin, much of r²SCAN's and PBEsol's difference from HSE06 in a is this error in the core's treatment, so b and the atoms' spins compare the functionals more fairly. The field gradients weren't tested in that way. Quadrupole couplings of B, Zn, Ga, Ge and In may be somewhat off. Searching 47 defects again, with three times the random moves, found a state that was over 0.1 eV lower at 5 of their 154 stable charges (3%), all in oxides.", "definitions": "Couplings are for H = S·A·I, with the state's whole spin S, and include the sign of the isotope's magnetic moment. The isotropic part a is the contact term. The axial part b is half of the dipolar principal value of largest size, so an axial tensor has a + 2b along its axis and a − b across it. At g = 2, 28.0 MHz splits a line by 1 mT. Vzz is the electric field gradient's principal value of largest size, and η is |Vxx − Vyy|/|Vzz|. In the methods other than HSE06, b and Vzz are from the principal values whose axes lie nearest to HSE06's. An atom's spin is the net spin, in electrons, of all the space that is nearer to it than to any other atom, so a vacancy's is shared among its neighbours. The parts by angular momentum are those within its PAW sphere, which misses much of a diffuse orbital and can take in some of a neighbour's. Places are in Å from the defect's middle. They and the axes are in the Cartesian frame of the primitive cell below. A small v is a vacancy.", "notes": ["The search met a lower state, at this charge or another, in which the host had rearranged further or another defect had formed. That state wasn't taken as a start.", "Spin lies in the d shell of Co. Except in high-spin d⁵ and octahedral d³, the missing orbital term can change its couplings by up to a factor of three, or even their sign."], "structure_in_HSE06": {"in_words": "One Co lies on a 6-fold site of Ti, with 6 O at 1.81 to 1.91 Å.", "atoms_as_element_x_y_z_spin": ["Co 0.00 0.00 0.00 0.32", "O -1.28 -1.28 -0.01 0.83", "O -0.87 0.86 -1.36 0.83", "O 0.86 -0.87 -1.36 0.83", "O -0.88 0.88 1.45 0.00", "O 0.88 -0.88 1.45 0.00", "O 1.35 1.35 0.00 0.02"]}, "spin_on_all_atoms_by_element": {"HSE06": {"Co": 0.32, "O": 2.79, "Ti": -0.11}, "DD-PBE0": {"Co": 0.62, "O": 2.49, "Ti": -0.11}, "r²SCAN": {"Co": 0.74, "O": 2.39, "Ti": -0.13}, "PBEsol": {"Co": 0.95, "O": 2.17, "Ti": -0.13}}, "isotopes": {"⁵⁹Co": {"I": "7/2", "γ/2π_MHz/T": 10.077, "Q_barn": 0.42, "natural_abundance_percent": 100.0, "tests_on_radicals": {"with pure d spin": {"all_electron_a_in_HSE06_MHz": -307, "VASP's_error_percent": {"HSE06": 6, "r²SCAN": 34, "PBEsol": 7}}}}, "¹⁷O": {"I": "5/2", "γ/2π_MHz/T": -5.774, "Q_barn": -0.0256, "natural_abundance_percent": 0.038, "tests_on_radicals": {"with s-like spin": {"all_electron_a_in_HSE06_MHz": -275, "VASP's_error_percent": {"HSE06": 3, "r²SCAN": 15, "PBEsol": 6}}, "with pure p spin": {"all_electron_a_in_HSE06_MHz": -58.8, "VASP's_error_percent": {"HSE06": 5, "r²SCAN": 69, "PBEsol": 19}}, "VASP's_error_in_b_in_HSE06_percent": 2}}, "⁴⁷Ti": {"I": "5/2", "γ/2π_MHz/T": -2.404, "Q_barn": 0.302, "natural_abundance_percent": 7.44, "tests_on_radicals": {"with pure d spin": {"all_electron_a_in_HSE06_MHz": 54.8, "VASP's_error_percent": {"HSE06": 21, "r²SCAN": -7}}, "with s-like spin": {"all_electron_a_in_HSE06_MHz": -40.1, "VASP's_error_percent": {"HSE06": -18, "r²SCAN": 28, "PBEsol": -20}}, "VASP's_error_in_b_in_HSE06_percent": 6}}}, "about_the_shells": "No symmetry was imposed on the runs. The approximate point group has those of the crystal's operations that keep the nearby atoms within 0.07 Å (0.2 Å in a flexible network, if its bonds match), and the main spins and their couplings within 15%, in HSE06 or on a mesh if one was run. Spins and tensors are averaged over it, since the supercell and its k-point often have less symmetry than the defect. Where they split like nuclei by more than that, the group found is too low. A shell is the nuclei of one element that lie about as far from the defect's middle and whose principal values match within about 5% of the largest, by symmetry or by chance. Its values are their mean, and its place, neighbours and axis are those of one of them. Only the defect's own atoms, those with the most spin and the most strongly coupled are given, and none that lies nearly as close to the defect's image in the next cell. The values are for one frozen structure, whose spin can be gathered on fewer atoms than ESR finds. A real centre that hops or tunnels between like distortions shows their average, and one on another of the host's sites may differ.", "approximate_point_group": "Cs", "shells": [{"nucleus": "⁵⁹Co", "count": 1, "role": "the defect's own", "place_Å": "0.00 0.00 0.00", "from_the_nearest_atom_with_the_most_spin_Å": 1.83, "neighbours": "6 O at 1.81 to 1.91 Å", "spin_on_each_atom": {"HSE06": 0.317, "DD-PBE0": 0.624, "r²SCAN": 0.738, "PBEsol": 0.955}, "spin_in_its_sphere_in_HSE06": {"s": -0.008, "p": -0.017, "d": 0.311}, "isotropic_a_MHz": {"HSE06": -59.1, "DD-PBE0": -64.5, "r²SCAN": -69.8, "PBEsol": -66.6}, "core's_part_of_a_in_HSE06_MHz": -25.2, "axial_b_MHz": {"HSE06": -15.3, "DD-PBE0": -21.4, "r²SCAN": -17.8, "PBEsol": -19.9}, "principal_values_in_HSE06_MHz": [-89.8, -58.2, -29.4], "quadrupole_coupling_eQVzz/h_MHz": {"HSE06": 53.1, "DD-PBE0": 84.2, "r²SCAN": 94.2, "PBEsol": 117}, "η_in_HSE06": 0.51}, {"nucleus": "¹⁷O", "count": 2, "role": "the one with the most spin in HSE06", "place_Å": "-0.87 0.86 -1.36", "neighbours": "1 Co at 1.83 Å and 2 Ti at 2.17 to 2.20 Å", "spin_on_each_atom": {"HSE06": 0.832, "DD-PBE0": 0.705, "r²SCAN": 0.636, "PBEsol": 0.45}, "spin_in_its_sphere_in_HSE06": {"s": 0.013, "p": 0.679}, "isotropic_a_MHz": {"HSE06": -18.6, "DD-PBE0": -13.4, "r²SCAN": -26.7, "PBEsol": -6.73}, "core's_part_of_a_in_HSE06_MHz": 36.5, "axial_b_MHz": {"HSE06": -41.4, "DD-PBE0": -36.0, "r²SCAN": -33.0, "PBEsol": -23.5}, "principal_values_in_HSE06_MHz": [-101, 24.1, 21.4], "axis_of_b_in_HSE06": "0.71 0.70 -0.04", "quadrupole_coupling_eQVzz/h_MHz": {"HSE06": -11.6, "DD-PBE0": -8.65, "r²SCAN": -7.05, "PBEsol": -2.5}, "η_in_HSE06": 0.62}, {"nucleus": "¹⁷O", "count": 1, "place_Å": "-1.28 -1.28 -0.01", "from_the_nearest_atom_with_the_most_spin_Å": 2.57, "neighbours": "1 Co at 1.81 Å and 2 Ti at 2.22 to 2.24 Å", "spin_on_each_atom": {"HSE06": 0.828, "DD-PBE0": 0.707, "r²SCAN": 0.671, "PBEsol": 0.502}, "spin_in_its_sphere_in_HSE06": {"s": 0.014, "p": 0.677}, "isotropic_a_MHz": {"HSE06": -21.0, "DD-PBE0": -14.6, "r²SCAN": -28.9, "PBEsol": -7.12}, "core's_part_of_a_in_HSE06_MHz": 36.4, "axial_b_MHz": {"HSE06": -39.9, "DD-PBE0": -35.0, "r²SCAN": -32.9, "PBEsol": -23.5}, "principal_values_in_HSE06_MHz": [-101, 22.0, 15.8], "axis_of_b_in_HSE06": "0.71 -0.71 0.00", "quadrupole_coupling_eQVzz/h_MHz": {"HSE06": -11.1, "DD-PBE0": -8.28, "r²SCAN": -7.25, "PBEsol": -2.74}, "η_in_HSE06": 0.85}, {"nucleus": "¹⁷O", "count": 1, "place_Å": "1.34 1.34 -2.88", "from_the_nearest_atom_with_the_most_spin_Å": 2.72, "neighbours": "3 Ti at 1.87 to 2.14 Å", "spin_on_each_atom": {"HSE06": 0.051, "DD-PBE0": 0.055, "r²SCAN": 0.056, "PBEsol": 0.052}, "spin_in_its_sphere_in_HSE06": {"s": 0.002, "p": 0.046}, "isotropic_a_MHz": {"HSE06": -3.64, "DD-PBE0": -2.86, "r²SCAN": -3.77, "PBEsol": -1.84}, "core's_part_of_a_in_HSE06_MHz": 2.51, "axial_b_MHz": {"HSE06": 1.62, "DD-PBE0": 1.7, "r²SCAN": 1.72, "PBEsol": 1.5}, "principal_values_in_HSE06_MHz": [-6.12, -4.41, -0.4], "axis_of_b_in_HSE06": "0.48 0.48 0.74", "quadrupole_coupling_eQVzz/h_MHz": {"HSE06": -1.96, "DD-PBE0": -1.81, "r²SCAN": -1.63, "PBEsol": -1.44}, "η_in_HSE06": 0.67}, {"nucleus": "¹⁷O", "count": 1, "place_Å": "-1.39 -1.39 -2.92", "from_the_nearest_atom_with_the_most_spin_Å": 2.78, "neighbours": "3 Ti at 1.93 to 2.01 Å", "spin_on_each_atom": {"HSE06": 0.039, "DD-PBE0": 0.045, "r²SCAN": 0.048, "PBEsol": 0.056}, "spin_in_its_sphere_in_HSE06": {"s": 0.001, "p": 0.036}, "isotropic_a_MHz": {"HSE06": -3.14, "DD-PBE0": -2.73, "r²SCAN": -3.58, "PBEsol": -2.47}, "core's_part_of_a_in_HSE06_MHz": 1.97, "axial_b_MHz": {"HSE06": 1.25, "DD-PBE0": 1.4, "r²SCAN": 1.46, "PBEsol": 1.59}, "principal_values_in_HSE06_MHz": [-5.27, -3.51, -0.64], "axis_of_b_in_HSE06": "-0.51 -0.51 0.69", "quadrupole_coupling_eQVzz/h_MHz": {"HSE06": 1.97, "DD-PBE0": 1.65, "r²SCAN": 1.46, "PBEsol": 0.99}, "η_in_HSE06": 0.69}, {"nucleus": "¹⁷O", "count": 2, "place_Å": "-3.68 -0.90 -1.46", "from_the_nearest_atom_with_the_most_spin_Å": 3.31, "neighbours": "3 Ti at 1.94 to 1.97 Å", "spin_on_each_atom": {"HSE06": 0.018, "DD-PBE0": 0.02, "r²SCAN": 0.023, "PBEsol": 0.029}, "spin_in_its_sphere_in_HSE06": {"s": 0.001, "p": 0.017}, "isotropic_a_MHz": {"HSE06": -1.12, "DD-PBE0": -0.94, "r²SCAN": -1.41, "PBEsol": -0.79}, "core's_part_of_a_in_HSE06_MHz": 0.89, "axial_b_MHz": {"HSE06": -1.19, "DD-PBE0": -1.27, "r²SCAN": -1.4, "PBEsol": -1.57}, "principal_values_in_HSE06_MHz": [-3.5, 0.13, 0.01], "axis_of_b_in_HSE06": "0.89 0.18 0.41", "quadrupole_coupling_eQVzz/h_MHz": {"HSE06": 1.72, "DD-PBE0": 1.43, "r²SCAN": 1.31, "PBEsol": 0.87}, "η_in_HSE06": 0.89}, {"nucleus": "¹⁷O", "count": 2, "place_Å": "-3.68 -0.90 1.47", "from_the_nearest_atom_with_the_most_spin_Å": 4.36, "neighbours": "3 Ti at 1.91 to 2.01 Å", "spin_on_each_atom": {"HSE06": 0.015, "DD-PBE0": 0.017, "r²SCAN": 0.019, "PBEsol": 0.024}, "spin_in_its_sphere_in_HSE06": {"s": 0.001, "p": 0.013}, "isotropic_a_MHz": {"HSE06": -1.15, "DD-PBE0": -0.96, "r²SCAN": -1.35, "PBEsol": -0.68}, "core's_part_of_a_in_HSE06_MHz": 0.75, "axial_b_MHz": {"HSE06": -1.02, "DD-PBE0": -1.1, "r²SCAN": -1.21, "PBEsol": -1.32}, "principal_values_in_HSE06_MHz": [-3.19, -0.15, -0.1], "axis_of_b_in_HSE06": "0.87 0.17 -0.46", "quadrupole_coupling_eQVzz/h_MHz": {"HSE06": 1.73, "DD-PBE0": 1.46, "r²SCAN": 1.33, "PBEsol": 0.92}, "η_in_HSE06": 0.87}, {"nucleus": "⁴⁷Ti", "count": 1, "place_Å": "-0.03 -0.03 -3.15", "from_the_nearest_atom_with_the_most_spin_Å": 2.17, "neighbours": "6 O at 1.82 to 2.17 Å", "spin_on_each_atom": {"HSE06": -0.03, "DD-PBE0": -0.028, "r²SCAN": -0.029, "PBEsol": -0.022}, "spin_in_its_sphere_in_HSE06": {"s": -0.002, "p": -0.005, "d": -0.026}, "isotropic_a_MHz": {"HSE06": 1.94, "DD-PBE0": 1.55, "r²SCAN": 2.16, "PBEsol": 1.07}, "core's_part_of_a_in_HSE06_MHz": -0.47, "axial_b_MHz": {"HSE06": -0.07, "DD-PBE0": -0.07, "r²SCAN": -0.07, "PBEsol": -0.07}, "principal_values_in_HSE06_MHz": [2.02, 1.98, 1.8], "axis_of_b_in_HSE06": "-0.07 -0.07 1.00", "quadrupole_coupling_eQVzz/h_MHz": {"HSE06": 23.3, "DD-PBE0": 22.2, "r²SCAN": 22.0, "PBEsol": 19.3}, "η_in_HSE06": 0.51}], "agreement_between_methods": {"about": "Each is against HSE06. The overlap is 1 − Σ|s − s′|/Σ(|s| + |s′|) over all atoms, and is 1 where their spins are the same. The counts and the mean are over the shells above that have a principal value of 5 MHz or more in HSE06, and the mean is of the changes' sizes, in the principal value whose axis lies nearest to that of HSE06's largest.", "DD-PBE0": {"overlap_of_the_atoms'_spins": 0.88, "shells_with_the_same_sign_of_a": "5 of 5", "same_strongest_shell": false, "mean_change_in_the_largest_principal_value_percent": 16}, "r²SCAN": {"overlap_of_the_atoms'_spins": 0.82, "shells_with_the_same_sign_of_a": "5 of 5", "same_strongest_shell": false, "mean_change_in_the_largest_principal_value_percent": 9}, "PBEsol": {"overlap_of_the_atoms'_spins": 0.65, "shells_with_the_same_sign_of_a": "5 of 5", "same_strongest_shell": false, "mean_change_in_the_largest_principal_value_percent": 40}}, "host_crystal": {"space_group": "P4_2/mnm", "primitive_cell_Å": ["0.0000 0.0000 2.9532", "4.5962 0.0000 0.0000", "0.0000 4.5962 0.0000"], "supercell_matrix": [[3, 0, 2], [-3, 2, 0], [-3, 0, 2]], "nearest_image_Å": 12.8}, "run_times": ["a rough start in PBEsol or PBEsol+U, an HSE06 relaxation, and the couplings in HSE06 and then in the three other methods, in VASP (144 atoms): 11,278 s on 16 vCPUs (Intel Xeon)."]}